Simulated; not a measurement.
{"formula": "Ca7SBr12", "space_group": "R-3", "property": "relaxed structure and formation energy", "method": {"name": "r²SCAN+rVV10", "program": "dft"}, "notes": ["A learned potential took the relaxation's first steps, and DFT finished it. No distortion of lower symmetry was looked for, except any that an order of spins or orbitals brings, so the crystal may be unstable against one.", "The hull is built from a list of measured and predicted phases of these elements, in the same method. Most of those were relaxed by a learned potential and then loosely by DFT, which in a few left the potential's cell as it was.", "A label such as Ca1 counts that element's sites, in the structure's order.", "The formation energy is relative to fcc Ca, orthorhombic S₈ and solid Br₂.", "Our list of phases has no other structure of this formula, so none was compared.", "The gap of a halide in r²SCAN+rVV10 is typically 25 to 35% too narrow, by our tests."], "structure": {"cell": {"a": 14.726, "c": 10.184}, "sites": [["Ca", "3a", 0, 0, 0], ["Ca", "18f", 0.0454, 0.179, 0.3355], ["S", "3b", 0, 0, 0.5], ["Br", "18f", 0.0267, 0.5867, 0.1608], ["Br", "18f", 0.046, 0.1742, 0.8296]], "relaxed_in": "r²SCAN+rVV10", "before_relaxation": {"source": "a calculated one from the Alexandria database", "space_group": "R-3", "cell": {"a": 15.051, "c": 10.4}, "sites": [["Ca", "3a", 0, 0, 0], ["Ca", "18f", 0.0437, 0.1779, 0.3372], ["S", "3b", 0, 0, 0.5], ["Br", "18f", 0.0286, 0.5849, 0.1575], ["Br", "18f", 0.0439, 0.1693, 0.8268]]}}, "values": {"formation_energy_eV_per_atom": -2.293, "energy_above_hull_meV_per_atom": 24, "cohesive_energy_eV_per_atom": 4.11, "band_gap_eV": 4.67, "gap_is_direct": false, "least_direct_gap_eV": 4.77, "density_g_per_cm3": 3.31, "volume_Å3_per_atom": 31.88, "magnetic_order": "none", "dimensions_of_bonding": 3, "is_polar": false, "nearest_neighbours_Å": {"Ca–Br": 2.86, "Ca–S": 2.91}, "neighbours": {"Ca1": "6 Br at 2.88 Å [CaBr₆ octahedron]", "Ca2": "5 Br at 2.86 to 2.90 Å and 1 S at 2.91 Å [CaBr₅S octahedron, angles 88 to 94°]", "S": "6 Ca at 2.91 Å", "Br1": "3 Ca (1 at 2.86, 1 at 2.87 and 1 at 2.88 Å)", "Br2": "3 Ca (1 at 2.86, 1 at 2.88 and 1 at 2.90 Å)"}, "lowest_mixture_of_other_formulas": [{"formula": "CaBr2", "space_group": "R-3m", "share_of_atoms": 0.9, "formation_energy_eV_per_atom": -2.298, "structure_is_from": "Alexandria"}, {"formula": "CaS", "space_group": "Fm-3m", "share_of_atoms": 0.1, "formation_energy_eV_per_atom": -2.485, "structure_is_from": "the Materials Project"}], "energy_above_that_mixture_meV_per_atom": 24}, "notes_on_the_results": {"notes": ["Through its 6 Br, Ca1 shares edges with 6 Ca. Through its 1 S and 5 Br, Ca2 shares edges with 6 Ca, and corners with 3 Ca (Ca–Br/S–Ca 176 to 180°).", "The CaBr₂ in the mixture lies 7 meV per atom below a measured form, which is in space group Pnnm (COD 4031227).", "The relaxed crystal is itself among the listed phases, one from Alexandria.", "No moments survive from a start with parallel spins.", "The band gap is indirect, from Γ to the zone-boundary point k = (0.5, 0.5, 0). The least direct gap lies at the zone-boundary point k = (0.5, 0.5, 0). Here k is in the reciprocal axes of the conventional cell."], "on_the_method": {"known_error": "On compounds with a large volume per atom in our tests, it missed measured formation enthalpies by 0.06 eV per atom and volumes by 1.7% on average. Its competing phases and elements may have used any of our builds. Put on one zero, their energies agreed within 0.13 meV per atom in nine of ten, but about one magnetic run in fifty ended in another state."}}, "run_times": {"relaxation_and_ground_state": ["The learned potential PET-MAD, first guess at the structure, which DFT may not use (20 atoms): 13 s on 4 vCPUs (Intel Xeon).", "r²SCAN+rVV10 single point, 2 runs (20 atoms): 5 s (4×4×4 k-mesh) and 13 s (3×3×3 k-mesh, spin-polarised) on 16 vCPUs.", "r²SCAN+rVV10 relaxation (20 atoms, 3×3×3 k-mesh, 5 steps): 11 s on 16 vCPUs (AMD EPYC).", "r²SCAN+rVV10 single point with band energies, 2 runs (20 atoms, 3×3×3 k-mesh): 9 s (bands at 39 k-points) and 12 s (bands at 32 k-points) on 16 vCPUs (AMD EPYC).", "Together these used 14 vCPU-minutes."]}}